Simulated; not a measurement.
{"formula": "Ti4GeSiN2", "space_group": "P-6m2", "property": "optical response and colour of a metal", "method": {"name": "r²SCAN", "program": "dft", "known_error": "In our tests on 21 metals, its reflectance near 633 nm missed the measured one by 4 percentage points in the median, but by 19 to 28 in copper, TiN and AuAl₂, and in an earlier test by 38 in VN."}, "notes": ["The spectrum is that of independent particles, without local fields or spin–orbit coupling. The free electrons' damping isn't calculated, but taken as 0.1 eV. The transitions between bands are smeared by 0.1 eV, and their lifetimes, which would smooth peaks and dips, are left out.", "A reflectance is a flat surface's at normal incidence, and the colour is that of its mirror reflection in daylight. They and ε are means over polarisations. The film is free-standing and has that mean ε, and the sunlight is AM1.5G. The sphere is far smaller than the wavelength, and a value for a range is a mean over photon energy.", "The lowest plasmon is taken as the first energy at which ε₁ rises through zero with an ε₂ under 2, or under 5 if that zero is sharp. The strongest peak of energy loss can lie far higher. Over 8 eV ε₁ often grazes zero, so the plasmon can be many eV wide, and another zero could have counted. Its energy hasn't been tested against measurement."], "structure": {"cell": {"a": 2.998, "c": 12.832}, "sites": [["Ti", "2g", 0, 0, 0.3435], ["Ti", "2h", "1/3", "2/3", 0.1613], ["Ge", "1a", 0, 0, 0], ["Si", "1d", "1/3", "2/3", 0.5], ["N", "2i", "2/3", "1/3", 0.2519]], "relaxed_in": "r²SCAN", "starting_structure": "a calculated one from the Open Quantum Materials Database"}, "values": {"unscreened_plasma_energy_of_free_electrons_eV": 5.02, "least_unscreened_plasma_energy_over_polarisations_eV": 2.99, "polarisation_of_plasmon_and_onset": "across c", "lowest_plasmon_eV": 16.3, "interband_onset_eV": null, "reflectance_percent": {"450 nm": 51, "550 nm": 53, "633 nm": 53, "650 nm": 53}, "permittivity_at_633_nm": {"ε1": 2.7, "ε2": 21}, "interband_ε2": {"0.5 eV": 37, "0.75 eV": 37, "1 eV": 41, "1.25 eV": 30, "1.5 eV": 17, "2 eV": 21, "3 eV": 14, "5 eV": 11}, "colour_CIELAB": {"L*": 78, "a*": -1, "b*": 2, "C*": 2}, "sunlight_absorbed_by_an_opaque_piece_percent": 41, "daylight_through_a_10_nm_film_percent": 22, "width_of_hyperbolic_range_eV": 0.0, "absorption_of_a_small_sphere_in_water_um2_per_um3": {"400 to 700 nm": 15, "700 to 1350 nm": 5.7}, "mean_interband_ε2_from_800_to_2500_nm": 33}, "ground_state": {"method": "r²SCAN", "program": "dft", "energy_above_hull_meV_per_atom": 44, "magnetic_order": "none"}, "notes_on_the_results": {"notes": ["The free electrons' plasma energy is 5.02 eV (5.8 across c and 3.0 along c). The plasmon is given for light polarised across c, where the crystal conducts best. That polarisation's ε₁ first rises through zero at 1.93 eV, but with an ε₂ of 17 that is too damped to count as a plasmon. The lowest zero that is sharp, or has little loss, is the plasmon at 16.30 eV.", "Up to 8 eV, the mean ε₂ of the transitions between bands has local peaks of 21 at 2.0 eV and 12 at 5.6 eV. For light polarised across c, the ε₂ of the transitions between bands is already over 1 at 0.3 eV, the lowest energy that is looked at, so no onset is given. A clear window, in which it stays under 1 just above the plasmon, is looked for only where the plasmon lies under 5 eV.", "At 633 nm, depending on the polarisation, it reflects 51% across c and 57% along c, a contrast of 6 points.", "The absorption of a small sphere of it in water has no strong, clear peak between 0.5 and 5 eV, but rises to 37 μm² per μm³ by 5 eV. The sphere's plasmon needs ε₁ near −3.5 and a small ε₂.", "From 4.99 eV to 6.41 eV, ε₁ is negative for one polarisation and positive for another, and that is the widest of several such stretches. But to count as hyperbolic it has to be larger in size than ε₂ in both, and no such range is 0.05 eV wide. Within that stretch it comes nearest at 5.62 eV, where ε is −2.8 + 10i across c and 3.9 + 14i along c."]}, "run_times": {"this_property": ["r²SCAN single point with independent-particle optics (8 atoms, 900 k-points, 93 bands, k·p interpolation between the k-points): 75 s on 4 vCPUs (AMD EPYC)."]}}